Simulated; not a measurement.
{"formula": "Na7In3Se8", "space_group": "P-1", "property": "relaxed structure and formation energy", "method": {"name": "r²SCAN+rVV10", "program": "dft"}, "notes": ["A learned potential took the relaxation's first steps, and DFT finished it. No distortion of lower symmetry was looked for, except any that an order of spins or orbitals brings, so the crystal may be unstable against one.", "The hull is built from a list of measured and predicted phases of these elements, in the same method. Most of those were relaxed by a learned potential and then loosely by DFT, which in a few left the potential's cell as it was.", "A label such as Na1 counts that element's sites, in the structure's order.", "The formation energy is relative to bcc Na, fcc In and trigonal Se.", "Our list of phases has no other structure of this formula, so none was compared.", "The gap in r²SCAN+rVV10 is typically 20 to 30% too narrow, by our tests."], "structure": {"cell": {"a": 6.619, "b": 10.401, "c": 13.484, "alpha": 91.66, "beta": 90.17, "gamma": 90.33}, "sites": [["Na", "2i", 0.0163, 0.3771, 0.134], ["Na", "2i", 0.0215, 0.1401, 0.3762], ["Na", "2i", 0.2201, 0.89, 0.2263], ["Na", "2i", 0.2324, 0.3855, 0.7342], ["Na", "2i", 0.249, 0.6371, 0.4801], ["Na", "2i", 0.2421, 0.129, 0.983], ["Na", "2i", 0.3499, 0.3732, 0.3214], ["In", "2i", 0.3626, 0.6179, 0.0662], ["In", "2i", 0.3643, 0.1128, 0.5737], ["In", "2i", 0.372, 0.8447, 0.8055], ["Se", "2i", 0.2272, 0.6615, 0.6962], ["Se", "2i", 0.2393, 0.6148, 0.2444], ["Se", "2i", 0.242, 0.8344, 0.9924], ["Se", "2i", 0.2432, 0.3337, 0.5228], ["Se", "2i", 0.247, 0.0774, 0.7567], ["Se", "2i", 0.2458, 0.1572, 0.1931], ["Se", "2i", 0.2465, 0.9222, 0.4525], ["Se", "2i", 0.2472, 0.4185, 0.9532]], "relaxed_in": "r²SCAN+rVV10", "before_relaxation": {"source": "a measured one from the Crystallography Open Database", "space_group": "P-1", "cell": {"a": 6.747, "b": 10.438, "c": 13.506, "alpha": 91.24, "beta": 90, "gamma": 90.16}, "sites": [["Na", "2i", 0.0173, 0.3759, 0.1352], ["Na", "2i", 0.0216, 0.1391, 0.3751], ["Na", "2i", 0.2221, 0.8894, 0.2249], ["Na", "2i", 0.2333, 0.3864, 0.7344], ["Na", "2i", 0.244, 0.6394, 0.48], ["Na", "2i", 0.2446, 0.1272, 0.9828], ["Na", "2i", 0.3524, 0.3757, 0.3219], ["In", "2i", 0.3649, 0.6174, 0.0646], ["In", "2i", 0.3673, 0.1114, 0.5736], ["In", "2i", 0.3744, 0.8435, 0.8045], ["Se", "2i", 0.228, 0.6635, 0.6973], ["Se", "2i", 0.2421, 0.6149, 0.2415], ["Se", "2i", 0.2443, 0.8313, 0.9897], ["Se", "2i", 0.2466, 0.3305, 0.524], ["Se", "2i", 0.2497, 0.0736, 0.7551], ["Se", "2i", 0.2522, 0.1573, 0.1931], ["Se", "2i", 0.252, 0.9241, 0.4533], ["Se", "2i", 0.2534, 0.4196, 0.9536]]}}, "values": {"formation_energy_eV_per_atom": -1.104, "energy_above_hull_meV_per_atom": 1, "cohesive_energy_eV_per_atom": 3.19, "band_gap_eV": 1.68, "gap_is_direct": true, "least_direct_gap_eV": 1.68, "density_g_per_cm3": 4.07, "volume_Å3_per_atom": 25.78, "magnetic_order": "none", "dimensions_of_bonding": 3, "is_polar": false, "nearest_neighbours_Å": {"In–Se": 2.53, "Na–Se": 2.83}, "neighbours": {"Na1": "6 Se at 2.84 to 3.22 Å [NaSe₆ octahedron, uneven bonds, angles 82 to 104°]", "Na2": "6 Se at 2.84 to 3.34 Å and 1 Na at 3.35 Å [NaSe₆ octahedron, uneven bonds, angles 81 to 104°]", "Na3 and Na4": "6 Se at 2.83 to 3.55 Å and 1 Na at 3.43 to 3.51 Å [NaSe₆ octahedron, uneven bonds, angles 82 to 99°]", "Na5": "6 Se at 2.92 to 3.37 Å [NaSe₆ octahedron, uneven bonds, angles 83 to 98°]", "Na6": "6 Se at 2.84 to 3.45 Å [NaSe₆ octahedron, uneven bonds, angles 84 to 98°]", "Na7": "4 Se (1 at 2.83, 2 at 2.85 and 1 at 2.87 Å) [NaSe₄ tetrahedron, angles 95 to 116°]", "In1, In2 and In3": "4 Se at 2.53 to 2.67 Å [InSe₄ tetrahedron, angles 96 to 115°]", "Se1 and Se6": "1 In at 2.53 to 2.55 Å and 5 Na at 2.83 to 2.93 Å", "Se2 and Se4": "1 In at 2.54 to 2.55 Å and 6 Na at 2.85 to 3.51 Å", "Se3 and Se5": "2 In at 2.62 to 2.67 Å (107 to 108° apart) and 5 Na at 3.07 to 3.55 Å", "Se7 and Se8": "2 In at 2.63 to 2.65 Å (84° apart) and 4 Na at 2.92 to 3.06 Å"}, "shortest_distances_of_other_pairs_Å": {"Na–In": 3.36, "In–In": 3.51}, "lowest_mixture_of_other_formulas": [{"formula": "Na5InSe4", "space_group": "P2_1/m", "share_of_atoms": 0.556, "formation_energy_eV_per_atom": -1.179, "structure_is_by_analogy": true}, {"formula": "NaInSe2", "space_group": "R-3m", "share_of_atoms": 0.444, "formation_energy_eV_per_atom": -1.013, "structure_is_from": "the Materials Project"}], "energy_above_that_mixture_meV_per_atom": 1}, "measured": ["Measured at an unlisted temperature: a = 6.747 Å, b = 10.438 Å, c = 13.506 Å, α = 91.24°, β = 90.00° and γ = 90.16° (Eisenmann and Hofmann, Zeitschrift für Kristallographie 197, 159, 1991; COD 8104395). The relaxed volume is 2.4% smaller. In the measured cell, the relaxed fractional coordinates put every atom within 0.06 Å of its measured place.", "Measured: volume 26.41 Å³/atom (diffraction)."], "notes_on_the_results": {"notes": ["Through its 4 to 6 Se, each Na shares faces with 0 to 2 Na, edges with 3 to 8 Na and 1 to 3 In, and corners with 8 to 11 Na (Na–Se–Na 103 to 170°) and 2 to 5 In. Through their 4 Se, In1 and In2 each share edges with 5 Na and 1 In, and corners with 9 Na and 1 In (In–Se–In 107 to 108°). Through its 4 Se, In3 shares edges with 6 Na, and corners with 8 Na and 2 In (In–Se–In 107 to 108°).", "The relaxed crystal is itself among the listed phases, one from the Materials Project, and the Materials Project or the COD lists a sample in its space group.", "No moments survive from a start with parallel spins.", "The band gap is direct, at Γ."], "on_the_method": {"known_error": "On compounds with a large volume per atom in our tests, it missed measured formation enthalpies by 0.06 eV per atom and volumes by 1.7% on average. Its competing phases and elements may have used any of our builds. Put on one zero, their energies agreed within 0.13 meV per atom in nine of ten, but about one magnetic run in fifty ended in another state."}}, "run_times": {"relaxation_and_ground_state": ["The learned potential PET-MAD, first guess at the structure, which DFT may not use (36 atoms): 11 s on 4 vCPUs (Intel Xeon).", "r²SCAN+rVV10 single point, 2 runs (36 atoms): 17 s (12 k-points, spin-polarised) and 36 s (48 k-points) on 16 vCPUs (AMD EPYC).", "r²SCAN+rVV10 relaxation (36 atoms, 12 k-points, 6 steps): 26 s on 16 vCPUs (AMD EPYC).", "r²SCAN+rVV10 single point with band energies, 2 runs (36 atoms, 12 k-points): 15 s (bands at 7 k-points) and 41 s (bands at 61 k-points) on 16 vCPUs (AMD EPYC).", "Together these used 37 vCPU-minutes."]}}